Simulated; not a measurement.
{"formula": "K4P4O8N4H4·4H2O", "space_group": "P2_1/c", "property": "spin–orbit splittings at the band edges", "method": {"name": "r²SCAN with spin–orbit coupling", "program": "dft", "known_error": "In our tests on 11 semiconductors with no atom heavier than tellurium, r²SCAN's split-off energies were typically 5% under the measured ones (in Carrier and Wei, arXiv:cond-mat/0403409), while its gaps are usually too narrow, and its spin splittings have had only one test against measurement (Sakano et al., arXiv:1205.3005)."}, "notes": ["The bands, and so the gap, were made self-consistent with spin–orbit coupling, with no atom moved.", "The crystal has an inversion, which with time reversal keeps every level twofold, so no band's spins are split.", "Coordinates of k are in the reciprocal axes of the conventional cell.", "The remaining notes are on the crystal's structure and ground state.", "A real form can lie above another if it is made at high pressure or temperature. DFT can also misrank two forms, as r²SCAN puts rutile above anatase, and hcp Co above bcc.", "The gap in r²SCAN is typically 20 to 30% too narrow, by our tests."], "values": {"r²SCAN_gap_without_the_coupling_eV": 4.98, "r²SCAN_gap_with_the_coupling_eV": 4.98, "valence_top_at": "zone-boundary point k = (0.5, 0, 0)", "conduction_bottom_at": "Γ", "valence_spin_splitting_meV": 0, "valence_spin_splitting_coefficient_α_eV_Å": 0, "conduction_spin_splitting_meV": 0, "conduction_spin_splitting_coefficient_α_eV_Å": 0}, "structure": {"cell": {"a": 6.774, "b": 10.275, "c": 13.471, "beta": 116.05}, "sites": [["K", "4e", 0.1841, 0.1576, 0.434], ["K", "4e", 0.3128, 0.6765, 0.7873], ["P", "4e", 0.2515, 0.0289, 0.8162], ["P", "4e", 0.2939, 0.6234, 0.5206], ["O", "4e", 0.1097, 0.6619, 0.5496], ["O", "4e", 0.1439, 0.16, 0.7813], ["O", "4e", 0.1943, 0.5737, 0.228], ["O", "4e", 0.2678, 0.2105, 0.1431], ["O", "4e", 0.4003, 0.5343, 0.0916], ["O", "4e", 0.4138, 0.7289, 0.4929], ["N", "4e", 0.1817, 0.5188, 0.4157], ["N", "4e", 0.474, 0.5397, 0.6306], ["H", "4e", 0.0692, 0.0419, 0.9234], ["H", "4e", 0.128, 0.1878, 0.0807], ["H", "4e", 0.2235, 0.2474, 0.696], ["H", "4e", 0.3302, 0.5495, 0.1408], ["H", "4e", 0.3939, 0.619, 0.0571], ["H", "4e", 0.4077, 0.0431, 0.1464]], "relaxed_in": "r²SCAN", "starting_structure": "a measured one from the Crystallography Open Database"}, "ground_state": {"method": "r²SCAN", "program": "dft", "energy_above_hull_meV_per_atom": 65, "magnetic_order": "none"}, "notes_on_the_results": {"notes": ["Without the coupling, neither edge is a threefold level that lies clear of the other bands, so no split-off energy is given.", "The remaining notes are on the crystal's structure and ground state.", "The crystal lies 65 meV per atom above another structure of this formula, one from the Materials Project in space group P2_1/c too but with its atoms arranged differently."]}, "run_times": {"this_property": ["r²SCAN+SOC single point with band energies (72 atoms, 12 k-points, with a search for the band edges over many further k-points): 85 s on 16 vCPUs (Intel Xeon)."]}}